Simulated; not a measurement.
{"formula": "Sc3PdO", "space_group": "I4/mcm", "property": "relaxed structure and formation energy", "method": {"name": "r²SCAN", "program": "dft", "known_error": "On compounds other than oxides and halides in our tests, it missed measured formation enthalpies by 0.06 eV per atom and volumes by 1.6% on average. Its competing phases and elements may have used any of our builds. Put on one zero, their energies agreed within 0.13 meV per atom in nine of ten, but about one magnetic run in fifty ended in another state."}, "notes": ["A learned potential took the relaxation's first steps, and DFT finished it. No distortion of lower symmetry was looked for, except any that an order of spins or orbitals brings, so the crystal may be unstable against one.", "The hull is built from a list of measured and predicted phases of these elements, in the same method. Most of those were relaxed by a learned potential and then loosely by DFT, which in a few left the potential's cell as it was.", "In our tests the cohesive energies of 22 transition metals missed by 0.4 eV per atom on average, and a compound carries its elements' errors in proportion.", "The states at the Fermi level are averaged over about 0.1 eV.", "A label such as Sc1 counts that element's sites, in the structure's order.", "The formation energy is relative to hcp Sc (ferromagnetic in r²SCAN, unlike the real metal; the moments lower that metal by about 40 meV per Sc atom), fcc Pd (ferromagnetic in r²SCAN, unlike the real metal; the moments lower that metal by about 10 meV per Pd atom) and O₂ molecules."], "structure": {"cell": {"a": 6.091, "c": 8.827}, "sites": [["Sc", "4a", 0, 0, 0.25], ["Sc", "8h", 0.1902, 0.6902, 0], ["Pd", "4b", 0, 0.5, 0.25], ["O", "4c", 0, 0, 0]], "relaxed_in": "r²SCAN", "before_relaxation": {"source": "a calculated one, made by putting other elements into a structure from the Materials Project or the Crystallography Open Database and relaxing it with the learned potential PET-OMat", "space_group": "I4/mcm", "cell": {"a": 6.125, "c": 8.859}, "sites": [["Sc", "4a", 0, 0, 0.25], ["Sc", "8h", 0.1906, 0.6906, 0], ["Pd", "4b", 0, 0.5, 0.25], ["O", "4c", 0, 0, 0]]}}, "values": {"formation_energy_eV_per_atom": -1.711, "energy_above_hull_meV_per_atom": 0, "cohesive_energy_eV_per_atom": 5.52, "band_gap_eV": 0.0, "states_at_fermi_level_per_eV_per_atom": 0.84, "unenhanced_sommerfeld_coefficient_mJ_per_K2_per_mol_of_atoms": 1.97, "density_g_per_cm3": 5.22, "volume_Å3_per_atom": 16.37, "magnetic_order": "none", "dimensions_of_bonding": 3, "is_polar": false, "nearest_neighbours_Å": {"Sc–O": 2.21, "Sc–Pd": 2.75}, "neighbours": {"Sc1": "2 O at 2.21 Å (180° apart), 4 Pd at 3.05 Å and 8 Sc at 3.13 Å", "Sc2": "2 O at 2.21 Å (153° apart), 4 Pd (2 at 2.75 and 2 at 3.46 Å) and 9 Sc (8 at 3.13 and 1 at 3.28 Å)", "Pd": "12 Sc (4 at 2.75, 4 at 3.05 and 4 at 3.46 Å)", "O": "6 Sc at 2.21 Å [OSc₆ octahedron]"}, "lowest_mixture_of_other_formulas": [{"formula": "Sc2Pd", "space_group": "Fd-3m", "share_of_atoms": 0.6, "formation_energy_eV_per_atom": -0.662, "structure_is_from": "the Materials Project"}, {"formula": "Sc2O3", "space_group": "Ia-3", "share_of_atoms": 0.333, "formation_energy_eV_per_atom": -3.857, "structure_is_from": "the Materials Project"}, {"formula": "Sc", "share_of_atoms": 0.067}], "energy_above_that_mixture_meV_per_atom": -28}, "notes_on_the_results": {"notes": ["Another structure of this formula, one from OQMD in space group Cmcm, lies 45 meV per atom above the crystal.", "The relaxed crystal is itself among the listed phases, one built by analogy with a form of Sc₃AgO.", "No lower state came from starting with parallel or opposed spins."]}, "run_times": {"relaxation_and_ground_state": ["r²SCAN single point, 9 runs: from 9 s (10 atoms, 200 k-points, light settings) to 52 s (20 atoms, 100 k-points, spin-polarised, light settings) on 4 vCPUs, summing to 2.8 min.", "r²SCAN single point, 2 runs (spin-polarised, light settings): 14 s (20 atoms, 100 k-points) and 15 s (10 atoms, 200 k-points) on 16 vCPUs (AMD EPYC).", "r²SCAN relaxation (10 atoms, 6×6×6 k-mesh, 5 steps): 17 s on 4 vCPUs (Intel Xeon).", "r²SCAN single point with band energies (10 atoms, 7×7×7 k-mesh, bands at 145 k-points): 9 s on 16 vCPUs (AMD EPYC).", "Together these used 23 vCPU-minutes."]}}